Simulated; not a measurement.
{"formula": "Mg3InGaO6", "space_group": "R3m", "property": "lattice thermal conductivity", "of": {"temperature_K": 300}, "method": {"name": "the phonons' Boltzmann equation with three-phonon, four-phonon and isotope scattering, and wave-like tunnelling between branches, on forces from r²SCAN", "program": "The DFT code, phono3py 4.13 and FourPhonon 1.3, with our own scripts for the force constants", "known_error": "In our test of r²SCAN near 300 K on 44 crystals that are bonded in three dimensions, it lay typically 13% above single crystals' measured values and 50% above polycrystals', and one in ten was off by a factor of 2."}, "notes": ["The conductivity is a mean over directions, for the perfect lattice as it is at 0 K, whether or not that survives to this temperature.", "The force constants were fitted to the forces in 128 randomly displaced supercells, with Born charges found by perturbation theory with r²SCAN.", "The strongest bonds set the cubic forces' share, which says little of a loosely held atom.", "The carriers' medians are weighted by the heat that each mode carries, and that of the free path needn't be the product of the other two. These medians follow whichever modes still carry the heat, so more scattering can raise them.", "The carriers' speed along a direction is only its part that way, and the figures that name no direction are of the mean.", "Branches are counted from the lowest at each wavevector.", "The phonons' mesh has 867 wavevectors, and a listed mode's share of the heat is that of all its equivalent wavevectors together. The modes nearest Γ also stand for the longer waves that the mesh misses, so their shares, and those of the lowest frequencies, depend on the mesh.", "Tunnelling between branches is in the conductivity, and is left out of the shares of the heat and of the medians.", "The grains' walls are taken to scatter every phonon. The values by axis within one grain include tunnelling.", "The crystal is taken as perfectly ordered, and any mixing of its elements on one kind of site, as in a solid solution, would usually lower the conductivity, and greatly if their masses differ widely.", "Wavevectors q are in the reciprocal axes of the conventional cell.", "The remaining notes are on the crystal's structure and ground state.", "The gap in r²SCAN is typically 20 to 30% too narrow, by our tests."], "structure": {"cell": {"a": 3.319, "c": 40.596}, "sites": [["Mg", "3a", 0, 0, 0], ["Mg", "3a", 0, 0, 0.1208], ["Mg", "3a", 0, 0, 0.5169], ["In", "3a", 0, 0, 0.2584], ["Ga", "3a", 0, 0, 0.3941], ["O", "3a", 0, 0, 0.0612], ["O", "3a", 0, 0, 0.1692], ["O", "3a", 0, 0, 0.3467], ["O", "3a", 0, 0, 0.4418], ["O", "3a", 0, 0, 0.5654], ["O", "3a", 0, 0, 0.9519]], "relaxed_in": "r²SCAN", "starting_structure": "a calculated one, made by putting other elements into a structure from the Materials Project or the Crystallography Open Database and relaxing it with the learned potential PET-OMat"}, "values": {"conductivity_W_per_m_K": 23, "conductivity_by_axis_W_per_m_K": {"a": 29, "b": 29, "c": 11}, "isotopically_pure_conductivity_W_per_m_K": 23, "conductivity_in_100_nm_grains_W_per_m_K": 13, "conductivity_by_axis_within_one_100_nm_grain_W_per_m_K": {"a": 17, "b": 17, "c": 3.6}, "frequency_below_which_heat_is_carried_in_100_nm_grains_cm-1": {"50%": 140, "90%": 310}, "percent_of_heat_by_the_lowest_three_branches_in_100_nm_grains": 38, "lattice_thermal_diffusivity_mm2_per_s": 8.6, "isochoric_heat_capacity_MJ_per_m3_K": 2.63, "heat_carriers": {"median_free_path_nm": 49, "median_speed_km_per_s": 3.4, "median_lifetime_ps": 15, "percent_of_heat_capacity_that_carries_half_the_heat": 1.9}, "heat_carriers_along_the_best_direction": {"median_speed_km_per_s": 2.7, "median_lifetime_ps": 12, "percent_of_heat_capacity_that_carries_half_the_heat": 1.8}, "heat_carriers_along_the_worst_direction": {"median_speed_km_per_s": 2.6, "median_lifetime_ps": 46, "percent_of_heat_capacity_that_carries_half_the_heat": 0.1}, "frequency_below_which_heat_is_carried_cm-1": {"50%": 89, "90%": 265}, "percent_of_heat_by_frequency_cm-1": {"0 to 50": 30, "50 to 100": 23, "100 to 150": 18, "150 to 200": 9, "200 to 250": 7, "250 to 300": 6, "300 to 350": 3, "over 350": 4}, "percent_of_heat_by_branch": {"1": 17, "2": 24, "3": 13, "4": 6, "5": 9, "6": 5, "7 to 33": 25}, "modes_that_carry_the_most_heat": [{"branch": 2, "at": "q = (1/17, 0, 0)", "equivalent_wavevectors": 6, "frequency_cm-1": 24, "speed_km_per_s": 3.7, "lifetime_ps": 290, "percent_of_heat": 6.2}, {"branch": 3, "at": "q = (1/17, 0, 0)", "equivalent_wavevectors": 6, "frequency_cm-1": 49, "speed_km_per_s": 6.9, "lifetime_ps": 72, "percent_of_heat": 5.4}, {"branch": 1, "at": "q = (1/17, 0, 0)", "equivalent_wavevectors": 6, "frequency_cm-1": 23, "speed_km_per_s": 3.4, "lifetime_ps": 190, "percent_of_heat": 3.5}, {"branch": 1, "at": "q = (1/17, 0, 1)", "equivalent_wavevectors": 6, "frequency_cm-1": 39, "speed_km_per_s": 3.4, "lifetime_ps": 140, "percent_of_heat": 2.8}, {"branch": 5, "at": "q = (0, 1/17, 1)", "equivalent_wavevectors": 6, "frequency_cm-1": 74, "speed_km_per_s": 5.7, "lifetime_ps": 35, "percent_of_heat": 1.9}, {"branch": 2, "at": "q = (1/17, 1/17, 0)", "equivalent_wavevectors": 6, "frequency_cm-1": 44, "speed_km_per_s": 3.9, "lifetime_ps": 85, "percent_of_heat": 1.7}, {"branch": 5, "at": "q = (0, 0, 1)", "equivalent_wavevectors": 2, "frequency_cm-1": 58, "speed_km_per_s": 6.7, "lifetime_ps": 46, "percent_of_heat": 1.6}, {"branch": 5, "at": "q = (1/17, 0, 1)", "equivalent_wavevectors": 6, "frequency_cm-1": 74, "speed_km_per_s": 5.3, "lifetime_ps": 35, "percent_of_heat": 1.6}], "heat_capacity_weighted_anharmonic_linewidth_percent_of_frequency": 1.0, "cubic_forces_at_classical_thermal_displacements_percent_of_harmonic": 17, "four_phonon_percent_of_heat_carrying_phonons_scattering": 9, "tunnelling_percent_of_conductivity": 1}, "ground_state": {"method": "r²SCAN", "program": "dft", "energy_above_hull_meV_per_atom": 52, "magnetic_order": "none"}, "notes_on_the_results": {"notes": ["The conductivity would be 12% higher without four-phonon scattering, and 2% lower in the relaxation-time approximation.", "Our own correction for the longest sound waves, which phono3py's mesh samples poorly, gives 12% of the conductivity.", "By the fitted force constants, the lowest optical mode at Γ is 64 cm⁻¹, moving the atoms mostly perpendicular to c, with 46% of its kinetic energy on In, 23% on Ga and 21% on O; and the lowest mode of the waves that double the cell, at q = (0, 0, 3/2), is 40 cm⁻¹, moving the atoms mostly perpendicular to c, with 33% of its kinetic energy on In, 26% on Ga, 25% on O and 16% on Mg. A mode can be low because its atoms are heavy, so these shares needn't show which atom is held most loosely.", "A separate calculation of its harmonic spectrum, by frozen waves, found no imaginary mode at its own wavevectors."]}, "run_times": {"this_property": ["Drawing of randomly displaced supercells: 1 s on 4 vCPUs (Intel Xeon).", "r²SCAN single point, 130 runs: from 6 s (33 atoms, 8 k-points) to 26 s (44 atoms, 12 k-points) on 4 vCPUs (AMD EPYC), summing to 28 min.", "r²SCAN single point, 2 runs (55 atoms, 12 k-points): 9 to 10 s each on 16 vCPUs (AMD EPYC).", "r²SCAN DFPT permittivity and Born charges with their ground state (11 atoms, 128 k-points, further k-points of its own for the field's response): 14 s on 16 vCPUs (AMD EPYC).", "phono3py and FourPhonon, phonon Boltzmann transport with three-phonon scattering and randomly sampled four-phonon processes, after a fit of force constants to given forces (11 atoms, 867 three-phonon q-points): 5.5 min on 16 vCPUs (AMD EPYC).", "Together these used 3.5 vCPU-hours."]}}